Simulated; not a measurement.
{"formula": "Ba2GdInTe5", "space_group": "Cmc2_1", "property": "relaxed structure and ground state", "method": {"name": "vdW-DF-cx", "program": "VASP 6.6.1", "in_general": "The crystal is relaxed with density functional theory in VASP, a plane-wave PAW code, using vdW-DF-cx, a nonlocal van der Waals functional, with spin. DFT starts from a learned potential's guess (PET-MAD or PET-OMat) where that lies near the starting structure, and from the starting structure too where the guess goes far. A few collinear magnetic orders are tried wherever a moment survives, and the relaxation keeps the starting symmetry unless such an order lowers it. All this is at 0 K, for perfectly ordered crystals, without zero-point energy, spin–orbit coupling or a Hubbard U. VASP gives the energies, forces and stresses, and our own optimiser moves the atoms and the cell, with the stress corrected for the finite cutoff.", "caveats": ["Spin–orbit coupling, which is left out, may narrow or close this gap. In our tests on 257 tellurides, pooled over methods from PBE and r²SCAN to hybrids and G₀W₀, it took 0.2 eV off the gap in the median, and up to 0.6."]}, "caution": "Some of these results are doubtful; see the notes after them.", "structure": {"cell": {"a": 4.543, "b": 20.008, "c": 13.975}, "sites": [["Ba", "4a", 0, 0.1194, 0], ["Ba", "4a", 0, 0.1294, 0.367], ["Gd", "4a", 0, 0.2083, 0.6674], ["In", "4a", 0, 0.4447, 0.2475], ["Te", "4a", 0, 0.0476, 0.6267], ["Te", "4a", 0, 0.2933, 0.0209], ["Te", "4a", 0, 0.3092, 0.3234], ["Te", "4a", 0, 0.3584, 0.6817], ["Te", "4a", 0, 0.4953, 0.9247]], "relaxed_in": "vdW-DF-cx", "starting_structure": "a measured one from the Crystallography Open Database", "before_relaxation": {"space_group": "Cmc2_1", "cell": {"a": 4.501, "b": 20.064, "c": 14.078}, "sites": [["Ba", "4a", 0, 0.1191, 0], ["Ba", "4a", 0, 0.1308, 0.3674], ["Gd", "4a", 0, 0.2091, 0.6648], ["In", "4a", 0, 0.4442, 0.2483], ["Te", "4a", 0, 0.0499, 0.631], ["Te", "4a", 0, 0.292, 0.0218], ["Te", "4a", 0, 0.3097, 0.3166], ["Te", "4a", 0, 0.3562, 0.6818], ["Te", "4a", 0, 0.4959, 0.9207]]}}, "values": {"volume_Å3_per_atom": 35.29, "density_g_per_cm3": 6.19, "formation_energy_eV_per_atom": -1.34, "band_gap_eV": 0.59, "least_direct_gap_eV": 0.59, "magnetic_order": "antiferromagnetic", "net_spin_moment_μB_per_formula_unit": 0.0, "largest_atomic_spin_moment_μB": 6.9}, "measured": ["The calculation began from the structure of COD 4330903 (Yin et al., Inorganic Chemistry, 2012, doi:10.1021/ic301655e)."], "notes_on_the_results": {"notes": ["Relaxed Ba₂GdInTe₅: space group Cmc2_1, 18 atoms in the primitive cell, 35.29 Å³ per atom, 6.19 g/cm³", "Neighbours: Ba1 and Ba2 have 8 Te at 3.44 to 3.98 Å. Gd has 6 Te at 3.01 to 3.27 Å [GdTe₆ octahedron, angles 83 to 96°]. In has 4 Te (1 at 2.75, 2 at 2.83 and 1 at 2.91 Å) [InTe₄, with angles of 94, 106, 107 and 121°]. Te1 has 2 In at 2.83 Å (107° apart), 1 Gd at 3.27 Å and 2 Ba at 3.78 and 3.98 Å. Te2 has 2 Gd at 3.06 Å (96° apart) and 3 Ba at 3.49 Å. Te3 has 1 In at 2.91 Å, 2 Gd at 3.17 Å and 3 Ba at 3.65 Å. Te4 has 1 Gd at 3.01 Å and 4 Ba (2 at 3.44 and 2 at 3.45 Å). Te5 has 1 In at 2.75 Å and 4 Ba (2 at 3.47 and 2 at 3.52 Å). The shortest Gd–In distance is 3.97 Å.", "Formation energy: −1.340 eV per atom, from bcc Ba (space group Im-3m), hcp Gd (space group P6_3/mmc, antiferromagnetic in vdW-DF-cx, unlike the real metal), tetragonal In (space group I4/mmm) and trigonal Te (space group P3_121).", "Magnetism: undecided, since the lowest states are too close to rank with confidence. One has a net moment of 7.0 μB per formula unit, and the results here are for another, which is antiferromagnetic, with no net moment. Spins are parallel out to 4.54 Å, and opposed in all of the Gd–Gd pairs at 7.53 Å and in none at 9.09 Å. The spins form alternating (001) layers, 7.0 Å apart. The moments within atomic spheres, whose radii are about 0.4 of each atom's shortest bond and so grow with it, are Gd ±6.90 μB.", "No state is clearly lower than this one, of those found from seven collinear starts. On the structure relaxed from parallel spins, rougher runs with fewer k-points give the states these energies in meV per Gd, by the share of Gd–Gd pairs that are opposed: all at 4.55 Å, half at 7.53 Å and half at 10.27 Å, −2.6; none at 4.55 Å, half at 7.53 Å and all at 10.27 Å, −0.5; none at 4.55 Å, all at 7.53 Å and all at 10.27 Å, −0.4; this order (none at 4.55 Å, all at 7.53 Å and none at 10.27 Å), −0.3; parallel, 0. With each relaxed and with the full k-points, this state lies 0.2 meV per Gd below parallel spins. The gap depends on the order: in vdW-DF-cx and on the same k-points, the other state, with a net moment of 7.0 μB per formula unit, has a gap that is 0.07 eV narrower. The list leaves out further states, from −0.3 up.", "Band gap (vdW-DF-cx): 0.59 eV, direct, at Γ. Spin–orbit coupling, which is left out, may narrow or close this gap. In our tests on 257 tellurides, pooled over methods from PBE and r²SCAN to hybrids and G₀W₀, it took 0.2 eV off the gap in the median, and up to 0.6."]}, "run_times": {"this_calculation": ["The learned potential PET-OMat, first guess at the structure, which DFT may not use (18 atoms): 18 s on 4 vCPUs (AMD EPYC).", "VASP, vdW-DF-cx single point, 11 runs (spin-polarised): from 3.0 min (18 atoms, 24 k-points, light settings) to 55 min (36 atoms, 12 k-points, light settings) on 32 vCPUs (AMD EPYC), summing to 4.3 h.", "The learned potential PET-OMat, finite-difference Hessian to precondition DFT's relaxation, 4 runs: from 11 s to 17 s (both of those: 18 atoms) on 4 vCPUs (AMD EPYC), summing to 54 s.", "VASP, vdW-DF-cx relaxation, 5 runs (spin-polarised): from 24 min (18 atoms, 20 k-points, 4 steps) to 4.4 h (36 atoms, 30 k-points, 5 steps) on 32 vCPUs (AMD EPYC), summing to 7.1 h.", "VASP, vdW-DF-cx single point with band energies (18 atoms, 60 k-points, bands at 88 k-points, spin-polarised): 56 min on 32 vCPUs (AMD EPYC).", "Together these used 394 vCPU-hours."]}}